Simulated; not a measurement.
{"material": "PtTeSe on GaGeTe", "family": "stacked monolayers of unlike semiconductors", "design": {"first": "GaGeTe", "second": "PtTeSe"}, "what": "The band offsets of one monolayer on another. The barrier for an electron is the second sheet's conduction edge less the first's, and for a hole the first's valence edge less the second's. Where a sheet's two faces are of different elements, the one named last faces the other sheet. A polar sheet's free structure may be given either way up. No sheet's stability was tested. Structures are Cartesian, in Å.", "method": "Each free sheet is relaxed in r²SCAN+rVV10 within its structure type, after a rough relaxation in PBEsol. Its band edges against the vacuum are HSE06's, with r²SCAN's shift by spin–orbit coupling. A slightly strained common cell, relaxed in r²SCAN+rVV10, adds the dipole that joining makes. It stands for a twisted or incommensurate stack, on which the spacing and binding depend. The sheets' mixing of states and screening of each other are left out, as are excitons, and an alloy is one ordered cell. All is in VASP, without spin polarisation.", "check_against_measurements": {"summary": "No barrier for electrons was scored against a measurement in this family. Five between dichalcogenides of Mo, W or Pt were missed by 0.07 eV on average (Baranowski 2017, Li 2021, Catanzaro 2023, Zhao 2024, Zhang 2025). The one that was found for another sheet, from MoS₂ into BN, is converted from two measurements for holes that disagree (Xing 2020, Huberich 2026), and the calculation is 1.3 eV under their mean. The barrier for holes failed its check, mostly through doubtful measurements that it missed by up to 2.8 eV, as from WSe₂ into SnS₂ (Zribi 2019). It was 0.4 to 0.5 eV too small into BN from three dichalcogenides (Ulstrup 2019, Sushko 2020, Magorrian 2022), and 0.4 too large from MoSe₂ into PbI₂ (Xiao 2020). From WS₂ into GaS it is 0.97 eV, against 0.58 for stoichiometric GaS and 0.92 for a sulphur-poor film (Lu 2021). The least change below is a guess from those misses. No binding energy was checked.", "properties": {"barrier for electrons": {"bar": "unchecked", "least_change_taken_as_resolved": "0.6 eV"}}, "failed": {"barrier for holes": "an error in a change of 1.12 eV, against a bar of 0.35 and 1.07 for predicting no change, mostly through three doubtful measurements among nine"}}, "caution": "Some of these results are doubtful; see the notes after them.", "first": {"name": "GaGeTe", "formula": "GaGeTe", "structure_type": "a honeycomb of Ge between two of GaTe", "edges_against_the_facing_vacuum_eV": {"r2SCAN": {"valence": -5.167, "conduction": -3.912}, "HSE06": {"valence": -5.391, "conduction": -3.722}, "HSE06_with_spin_orbit_shift": {"valence": -5.299, "conduction": -3.714}}, "edges_in_this_cell's_zone": ["0.07 Å⁻¹ from Γ", "Γ"], "gap_eV": 1.585, "least_direct_gap_eV": 1.588, "vacuum_rise_from_far_to_facing_side_eV": 0.0, "before_relaxing": {"symbols": ["Ga", "Ge", "Te", "Ge", "Ga", "Te"], "cell": [[4.131088, 0.0, 0.0], [-2.065544, 3.577627, 0.0], [0.0, 0.0, 22.272338]], "positions": [[0.0, 0.0, 14.005395], [0.0, 0.0, 11.530852], [0.0, 2.385085, 15.272338], [2.065544, 1.192542, 10.741486], [2.065544, 1.192542, 8.266943], [0.0, 2.385085, 7.0]]}, "relaxed": {"symbols": ["Ga", "Ge", "Te", "Ge", "Ga", "Te"], "cell": [[4.049257, 0.0, 0.0], [-2.024629, 3.50676, 0.0], [0.0, 0.0, 22.171237]], "positions": [[0.0, 0.0, 13.910005], [0.0, 0.0, 11.484491], [0.0, 2.33784, 15.171237], [2.024629, 1.16892, 10.686745], [2.024629, 1.16892, 8.261232], [0.0, 2.33784, 7.0]]}}, "second": {"name": "PtTeSe", "formula": "PtTeSe", "structure_type": "octahedra, like CdI₂", "edges_against_the_facing_vacuum_eV": {"r2SCAN": {"valence": -5.848, "conduction": -4.722}, "HSE06": {"valence": -5.997, "conduction": -4.565}, "HSE06_with_spin_orbit_shift": {"valence": -5.727, "conduction": -4.596}}, "edges_in_this_cell's_zone": ["Γ", "0.82 Å⁻¹ from Γ"], "gap_eV": 1.131, "least_direct_gap_eV": 1.656, "vacuum_rise_from_far_to_facing_side_eV": 0.883, "before_relaxing": {"symbols": ["Se", "Pt", "Te"], "cell": [[3.6608, 0.0, 0.0], [-1.8304, 3.170346, 0.0], [0.0, 0.0, 17.188142]], "positions": [[-0.0, 2.113564, 7.0], [0.0, 0.0, 8.444454], [1.8304, 1.056782, 10.188142]]}, "relaxed": {"symbols": ["Se", "Pt", "Te"], "cell": [[3.832608, 0.0, 0.0], [-1.916304, 3.319136, 0.0], [0.0, 0.0, 16.727501]], "positions": [[-0.0, 2.212757, 7.0], [-0.0, 0.0, 8.309944], [1.916304, 1.106379, 9.727501]]}}, "alignment": "type II, with electrons in PtTeSe and holes in GaGeTe, 0.99 eV apart", "barriers_from_first_into_second_eV": {"electron": -0.596, "hole": 0.143}, "stack": {"principal_strains": [[-0.0074, -0.0074], [0.0076, 0.0076]], "spacing_A": 3.578, "rigid_binding_meV_per_A2": 14.26, "rise_of_second_sheet_by_the_dipole_eV": 0.285, "before_relaxing": {"symbols": ["Ga", "Ge", "Te", "Ge", "Ga", "Te", "Ga", "Ge", "Te", "Ge", "Ga", "Te", "Ga", "Ge", "Te", "Ge", "Ga", "Te", "Ga", "Ge", "Te", "Ge", "Ga", "Te", "Ga", "Ge", "Te", "Ge", "Ga", "Te", "Ga", "Ge", "Te", "Ge", "Ga", "Te", "Ga", "Ge", "Te", "Ge", "Ga", "Te", "Ga", "Ge", "Te", "Ge", "Ga", "Te", "Ga", "Ge", "Te", "Ge", "Ga", "Te", "Ga", "Ge", "Te", "Ge", "Ga", "Te", "Ga", "Ge", "Te", "Ge", "Ga", "Te", "Ga", "Ge", "Te", "Ge", "Ga", "Te", "Se", "Pt", "Te", "Se", "Pt", "Te", "Se", "Pt", "Te", "Se", "Pt", "Te", "Se", "Pt", "Te", "Se", "Pt", "Te", "Se", "Pt", "Te", "Se", "Pt", "Te", "Se", "Pt", "Te", "Se", "Pt", "Te", "Se", "Pt", "Te", "Se", "Pt", "Te", "Se", "Pt", "Te"], "cell": [[13.923242, 0.0, 0.0], [6.961622, 12.057881, 0.0], [0.0, 0.0, 28.327738]], "positions": [[3.480811, 6.02894, 13.910005], [3.480811, 6.02894, 11.484491], [5.801351, 6.02894, 15.171237], [4.641081, 4.019293, 10.686745], [4.641081, 4.019293, 8.261232], [5.801351, 6.02894, 7.0], [6.961622, 8.038587, 13.910005], [6.961622, 8.038587, 11.484491], [9.282162, 8.038587, 15.171237], [8.121892, 6.02894, 10.686745], [8.121892, 6.02894, 8.261232], [9.282162, 8.038587, 7.0], [10.442432, 10.048234, 13.910005], [10.442432, 10.048234, 11.484491], [12.762973, 10.048233, 15.171237], [11.602702, 8.038586, 10.686745], [11.602702, 8.038586, 8.261232], [12.762973, 10.048233, 7.0], [0.0, 0.0, 13.910005], [0.0, 0.0, 11.484491], [2.32054, -0.0, 15.171237], [8.121892, 10.048233, 10.686745], [8.121892, 10.048233, 8.261232], [2.32054, -0.0, 7.0], [3.480811, 2.009647, 13.910005], [3.480811, 2.009647, 11.484491], [5.801351, 2.009646, 15.171237], [4.641081, -1e-06, 10.686745], [4.641081, -1e-06, 8.261232], [5.801351, 2.009646, 7.0], [6.961621, 4.019294, 13.910005], [6.961621, 4.019294, 11.484491], [9.282162, 4.019293, 15.171237], [8.121891, 2.009646, 10.686745], [8.121891, 2.009646, 8.261232], [9.282162, 4.019293, 7.0], [10.442432, 6.02894, 13.910005], [10.442432, 6.02894, 11.484491], [12.762972, 6.02894, 15.171237], [11.602702, 4.019293, 10.686745], [11.602702, 4.019293, 8.261232], [12.762972, 6.02894, 7.0], [13.923243, 8.038587, 13.910005], [13.923243, 8.038587, 11.484491], [16.243783, 8.038587, 15.171237], [15.083513, 6.02894, 10.686745], [15.083513, 6.02894, 8.261232], [16.243783, 8.038587, 7.0], [17.404054, 10.048234, 13.910005], [17.404054, 10.048234, 11.484491], [5.801352, 10.048233, 15.171237], [4.641081, 8.038586, 10.686745], [4.641081, 8.038586, 8.261232], [5.801352, 10.048233, 7.0], [6.961621, -0.0, 13.910005], [6.961621, -0.0, 11.484491], [9.282161, -0.0, 15.171237], [15.083513, 10.048233, 10.686745], [15.083513, 10.048233, 8.261232], [9.282161, -0.0, 7.0], [10.442432, 2.009647, 13.910005], [10.442432, 2.009647, 11.484491], [12.762972, 2.009646, 15.171237], [11.602702, -1e-06, 10.686745], [11.602702, -1e-06, 8.261232], [12.762972, 2.009646, 7.0], [13.923242, 4.019294, 13.910005], [13.923242, 4.019294, 11.484491], [2.320541, 4.019293, 15.171237], [1.16027, 2.009646, 10.686745], [1.16027, 2.009646, 8.261232], [2.320541, 4.019293, 7.0], [17.981808, 7.281058, 18.600237], [18.517317, 9.445293, 19.910181], [16.37528, 8.82694, 21.327738], [14.233243, 8.208587, 18.600237], [14.768752, 10.372822, 19.910181], [12.626715, 9.754469, 21.327738], [15.304261, 4.49847, 18.600237], [15.839771, 6.662705, 19.910181], [13.697733, 6.044352, 21.327738], [10.484678, 9.136117, 18.600237], [11.020187, 11.300351, 19.910181], [8.87815, 10.681998, 21.327738], [11.555696, 5.426, 18.600237], [12.091206, 7.590234, 19.910181], [9.949168, 6.971881, 21.327738], [12.626714, 1.715882, 18.600237], [13.162224, 3.880117, 19.910181], [11.020186, 3.261764, 21.327738], [7.807131, 6.353529, 18.600237], [8.34264, 8.517763, 19.910181], [6.200603, 7.89941, 21.327738], [8.878149, 2.643412, 18.600237], [9.413659, 4.807646, 19.910181], [7.271621, 4.189293, 21.327738], [16.91079, 10.991175, 18.600237], [10.484677, 1.097529, 19.910181], [8.34264, 0.479176, 21.327738], [5.129584, 3.570941, 18.600237], [5.665094, 5.735176, 19.910181], [3.523056, 5.116822, 21.327738], [13.162225, 11.918704, 18.600237], [6.736112, 2.025059, 19.910181], [4.594075, 1.406705, 21.327738], [2.452037, 0.788353, 18.600237], [2.987547, 2.952588, 19.910181], [14.768752, 2.334235, 21.327738], [6.736113, 10.063646, 18.600237], [0.31, 0.17, 19.910181], [19.052827, 11.609527, 21.327738]]}, "relaxed": {"symbols": ["Ga", "Ge", "Te", "Ge", "Ga", "Te", "Ga", "Ge", "Te", "Ge", "Ga", "Te", "Ga", "Ge", "Te", "Ge", "Ga", "Te", "Ga", "Ge", "Te", "Ge", "Ga", "Te", "Ga", "Ge", "Te", "Ge", "Ga", "Te", "Ga", "Ge", "Te", "Ge", "Ga", "Te", "Ga", "Ge", "Te", "Ge", "Ga", "Te", "Ga", "Ge", "Te", "Ge", "Ga", "Te", "Ga", "Ge", "Te", "Ge", "Ga", "Te", "Ga", "Ge", "Te", "Ge", "Ga", "Te", "Ga", "Ge", "Te", "Ge", "Ga", "Te", "Ga", "Ge", "Te", "Ge", "Ga", "Te", "Se", "Pt", "Te", "Se", "Pt", "Te", "Se", "Pt", "Te", "Se", "Pt", "Te", "Se", "Pt", "Te", "Se", "Pt", "Te", "Se", "Pt", "Te", "Se", "Pt", "Te", "Se", "Pt", "Te", "Se", "Pt", "Te", "Se", "Pt", "Te", "Se", "Pt", "Te", "Se", "Pt", "Te"], "cell": [[13.923242, 0.0, 0.0], [6.961622, 12.057881, 0.0], [0.0, 0.0, 28.480819]], "positions": [[3.483648, 6.031837, 13.930921], [3.480143, 6.029785, 11.507468], [5.798843, 6.027351, 15.216937], [4.640834, 4.019239, 10.703632], [4.64113, 4.01934, 8.279721], [5.801467, 6.029097, 7.001955], [6.960724, 8.034415, 13.930958], [6.961019, 8.038634, 11.507501], [9.278032, 8.037749, 15.210392], [8.122563, 6.029027, 10.703791], [8.122055, 6.029059, 8.279776], [9.282229, 8.038224, 7.001272], [10.445543, 10.041103, 13.926699], [10.444049, 10.046348, 11.505853], [12.762523, 10.044981, 15.213175], [11.603894, 8.038805, 10.700433], [11.603218, 8.038669, 8.278573], [12.762783, 10.048168, 7.0], [-0.000841, -0.004047, 13.920857], [-0.000444, -0.000868, 11.503349], [2.318156, -0.012565, 15.18745], [8.122798, 10.047918, 10.702327], [8.122053, 10.047907, 8.279303], [2.320343, -0.000164, 7.001448], [3.486044, 2.007312, 13.9265], [3.482081, 2.007493, 11.50572], [5.804774, 2.003325, 15.211809], [11.603203, 12.056658, 10.701184], [11.602828, 12.05732, 8.278831], [5.80099, 2.009758, 7.001408], [6.960831, 4.02005, 13.933828], [6.961892, 4.018756, 11.508672], [9.287433, 4.028916, 15.208144], [8.121403, 2.008685, 10.702509], [8.121493, 2.009599, 8.279345], [9.28213, 4.019332, 7.001823], [10.443703, 6.031058, 13.930053], [10.444295, 6.030649, 11.507177], [12.772855, 6.034074, 15.204104], [11.603191, 4.019863, 10.702518], [11.602935, 4.019814, 8.279336], [12.763396, 6.028813, 7.000773], [13.925034, 8.041355, 13.928459], [13.923608, 8.039838, 11.506565], [16.241046, 8.040137, 15.212012], [15.083396, 6.030362, 10.70111], [15.083777, 6.029732, 8.278835], [16.244092, 8.039048, 7.000583], [17.397101, 10.04823, 13.926567], [17.400885, 10.048582, 11.505741], [5.786895, 10.049726, 15.192709], [4.640353, 8.039254, 10.702774], [4.640722, 8.038942, 8.27941], [5.801356, 10.048445, 7.00168], [6.958387, -0.001077, 13.92906], [6.961091, -0.0017, 11.50676], [9.277356, 0.008538, 15.201852], [15.082695, 10.048078, 10.699901], [15.083015, 10.048431, 8.278317], [9.281893, 0.000445, 7.000941], [10.436127, 2.01352, 13.924944], [10.441621, 2.010439, 11.505042], [12.766602, 2.015506, 15.174603], [18.5635, 12.057574, 10.702208], [18.563758, 12.058035, 8.279234], [12.763042, 2.009757, 7.001803], [13.928109, 4.026149, 13.923004], [13.924822, 4.021402, 11.504242], [2.330122, 4.011276, 15.196625], [1.160554, 2.009794, 10.702595], [1.160503, 2.009717, 8.279381], [2.320794, 4.019442, 7.00165], [17.987863, 7.279602, 18.772745], [18.521047, 9.442451, 20.076116], [16.377234, 8.829476, 21.474056], [14.231622, 8.207548, 18.768077], [14.768648, 10.370985, 20.067726], [12.628109, 9.752345, 21.471023], [15.292131, 4.506524, 18.786913], [15.839505, 6.667975, 20.071534], [13.698122, 6.049366, 21.474323], [10.488436, 9.140256, 18.774931], [11.02382, 11.301404, 20.073183], [8.885081, 10.677058, 21.478445], [11.542131, 5.420559, 18.779377], [12.091444, 7.589911, 20.068689], [9.951808, 6.965259, 21.476479], [12.621565, 1.709058, 18.804168], [13.156881, 3.882043, 20.082197], [11.011928, 3.258884, 21.480379], [7.808739, 6.350172, 18.770393], [8.348325, 8.514843, 20.075767], [6.20657, 7.895921, 21.479775], [8.873102, 2.634277, 18.777689], [9.410113, 4.803551, 20.073132], [7.267889, 4.188081, 21.478795], [16.918009, 10.979733, 18.781146], [10.479749, 1.092357, 20.081436], [8.332318, 0.476241, 21.476385], [5.126732, 3.579199, 18.772483], [5.666986, 5.736018, 20.072203], [3.525387, 5.126891, 21.479181], [13.164091, 11.923558, 18.771047], [6.733246, 2.024828, 20.071331], [4.592718, 1.410719, 21.47685], [2.455762, 0.803563, 18.792942], [2.986817, 2.959968, 20.078765], [14.769551, 2.339272, 21.480819], [6.75058, 10.061397, 18.789429], [0.313344, 0.170257, 20.085285], [19.052928, 11.605632, 21.479893]]}}, "notes_on_the_results": {"warnings": ["One barrier is too near zero for this method to settle the type of alignment."]}, "run_times": ["r²SCAN+rVV10 relaxation of a free sheet in VASP, on 8×8 k-points, 2 runs (3 to 6 atoms): 278 to 556 s each on 16 vCPUs (AMD EPYC).", "r²SCAN and HSE06 bands of a free sheet in VASP, on 12×12 k-points, 2 runs (3 to 6 atoms): 87 to 1,013 s each on 16 vCPUs (AMD EPYC, Intel Xeon).", "r²SCAN bands of a free sheet with spin–orbit coupling in VASP, on 24×24 k-points, 2 runs (3 to 6 atoms): 362 to 518 s each on 16 vCPUs (AMD EPYC).", "r²SCAN+rVV10 search for the stack's spacing in VASP, on 2×2 k-points (111 atoms): 9,874 s on 60 vCPUs (AMD EPYC).", "r²SCAN+rVV10 relaxation of the stack in VASP, on 2×2 k-points (111 atoms): 4,748 s on 60 vCPUs (AMD EPYC).", "r²SCAN+rVV10 energy and dipole of the stack in VASP, on 2×2 k-points (111 atoms): 1,845 s on 60 vCPUs (AMD EPYC).", "r²SCAN+rVV10 energy and dipole of the stack's lower sheet in VASP, on 2×2 k-points (72 atoms): 1,513 s on 60 vCPUs (AMD EPYC).", "r²SCAN+rVV10 energy and dipole of the stack's upper sheet in VASP, on 2×2 k-points (39 atoms): 599 s on 60 vCPUs (AMD EPYC)."]}